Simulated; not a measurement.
{"formula": "RbYbCoO3", "space_group": "Cmcm", "property": "magnetic ordering temperature, exchange couplings and magnons", "method": {"name": "r²SCAN+U (U = 2.3 eV on Co) fit to collinear orders' energies, with a classical Monte Carlo", "program": "The DFT code and UppASD 6.0.2", "known_error": "On oxides and fluorides with a U it was mostly too low, and came within a quarter of the measured ordering temperature for 7 of 9 in our first test but only 1 of 11 in a second, where it gave 0.1 to 2 times the measured one, and it was far too high for a ferromagnetic iodide."}, "notes": ["These values belong to the calculated collinear order, which may well not be the real one, and another order would have others.", "The couplings are from the energies of collinear orders, with the relaxed crystal held. 22 runs were made, in cells of up to 24 atoms. The k-meshes have 48 to 120 points.", "The Curie–Weiss temperature is much rougher than an ordering temperature, and can have the wrong sign where couplings compete.", "With a U the couplings and magnons may still be too strong. Classical spins order too low, which can hide that in the temperature.", "The remaining notes are on the crystal's structure and ground state.", "r²SCAN binds trivalent Yb too weakly, by about 0.6 eV for each Yb atom beyond its usual error, and divalent YbCl₂ by 0.4, in our tests against measurement. It also puts Yb's filled 4f levels too high, which narrows the gap of a compound of divalent Yb or closes it.", "Beside the open 4f shell of trivalent Ce, Eu or Yb, the gap in r²SCAN+U usually opens at the 4f levels, and was 4 to 8 times too narrow in our tests on five oxides.", "r²SCAN+U can choose the wrong magnetic order, or give one to a crystal that really has none."], "caution": "Some of these results are doubtful; see the notes after them.", "structure": {"cell": {"a": 3.486, "b": 12.61, "c": 9.074}, "sites": [["Rb", "4c", 0, 0.2761, 0.25], ["Yb", "4a", 0, 0, 0], ["Co", "4c", 0, 0.5483, 0.25], ["O", "4c", 0, 0.9664, 0.25], ["O", "8f", 0, 0.3943, 0.554]], "relaxed_in": "r²SCAN+U (U = 2.3 eV on Co)", "starting_structure": "a guess, made by putting other elements into a known structure and scaling its cell"}, "values": {"neel_temperature_K": null}, "ground_state": {"method": "r²SCAN+U", "program": "dft", "energy_above_hull_meV_per_atom": 59, "magnetic_order": "antiferromagnetic"}, "notes_on_the_results": {"notes": ["Because of the f moments of Yb, none of the figures below is given as a value.", "They are fitted to E = −Σ J e·e over pairs of unit vectors, so a positive J favours parallel spins. There are 8 couplings, out to 6.1 Å, which take in those of longer bonds. Of the couplings, 2 are too small to tell from none, and taken as none. The fit has no separate term for one bond within that reach, at 5.73 Å, so its coupling is either missing or taken in by others. The model lacks a coupling between spins two steps apart along a row of neighbours, at 7.0 Å, which no order in a merely doubled cell can show. The fit misses the energies by 0.06 meV per spin, where those energies span 9.9 meV per spin. The spins are Yb 1.0 and Co 3.0 μB, by the orders' net moments. Spin–orbit coupling is left out, and the functional describes the f moments of Yb badly, so what follows may be far from the truth.", "The chief couplings in meV, each with the first atom's number of such neighbours and how their spins lie: Yb–Co −0.91 (4 at 2.92 Å, half opposed); Yb–Yb +0.94 (2 at 3.49 Å, opposed), +0.06 (4 at 5.72 Å, opposed); Co–Co −6.95 (2 at 3.49 Å, opposed), −2.06 (2 at 4.70 Å, opposed), −0.48 (4 at 5.85 Å, parallel).", "All of one atom's couplings add up to: Yb −2.14, Co +16.1 meV. In such a sum each counts as positive where it favours this order. In the model, parallel spins lie 9.8 meV per spin above this order, with the structure held.", "Cooled in UppASD, the model ends in a spiral or canted state, 1.2 meV per spin below this order. That gain is 24.9% of the cooled state's energy. In that state the Yb–Co pairs at 2.92 Å that are parallel in this order have a mean cosine of −0.10, and the Yb–Yb pairs at 3.49 Å that are opposed in this order have a mean cosine of +1.00.", "In a classical Monte Carlo (UppASD) the cooled state orders at 18 K, against 62 K in mean field. That state isn't the collinear order that was calculated. In one direction its order has next to no stiffness, since its layers or chains are hardly coupled or since couplings cancel, and a lone layer or chain of such spins never quite orders. So the Monte Carlo's figure is only an estimate: the temperature at which the order spreads across the finite sample that was simulated, or across one of its layers. Whether and where the real crystal orders would depend on its anisotropy and on quantum fluctuations, which are left out. The Curie–Weiss temperature is −77 K for these classical spins.", "With the same couplings, quantum spins that all had one S would have mean-field and Curie–Weiss temperatures (S + 1)/S times as large as these classical ones. But the model's moments differ in size, and if the real spins do too, no such factor holds."]}, "run_times": {"this_property": ["r²SCAN+U single point, 19 runs (spin-polarised): from 87 s (24 atoms, 48 k-points) to 7.5 min (24 atoms, 81 k-points) on 16 vCPUs, summing to 60 min.", "r²SCAN+U single point, 3 runs (12 atoms, 120 k-points, spin-polarised): 2.5 to 5.4 min each on 4 vCPUs (Intel Xeon), summing to 12 min.", "UppASD, classical Heisenberg Monte Carlo temperature scan with the model's ground state (8 spins and 44 couplings per cell, supercells of some thousands of spins): 65 s on 16 vCPUs (AMD EPYC).", "Together these used 17 vCPU-hours."]}}